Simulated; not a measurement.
{"formula": "Sr2(C2HO4)2(C2O4)·2H2O", "space_group": "P2_1/c", "property": "relaxed structure and formation energy", "method": {"name": "r²SCAN+rVV10", "program": "dft", "known_error": "On molecular and organic crystals with hydrogen in our tests, none with a Hubbard U, it put 14 formation energies 0.1 eV per atom below their measured enthalpies, and made volumes 5% too small, on average. Its competing phases and elements may have used any of our builds. Put on one zero, their energies agreed within 0.13 meV per atom in nine of ten, but about one magnetic run in fifty ended in another state."}, "notes": ["A learned potential took the relaxation's first steps, and DFT finished it. No distortion of lower symmetry was looked for, except any that an order of spins or orbitals brings, so the crystal may be unstable against one.", "The hull is built from a list of measured and predicted phases of these elements, in the same method. Most of those were relaxed by a learned potential and then loosely by DFT, which in a few left the potential's cell as it was.", "The formation energy leaves out zero-point energy, which matters with so much hydrogen.", "A label such as H1 counts that element's sites, in the structure's order.", "Our list of phases has no other structure of this formula, so none was compared.", "The gap in r²SCAN+rVV10 is typically 20 to 30% too narrow, by our tests."], "structure": {"cell": {"a": 5.711, "b": 16.817, "c": 7.912, "beta": 127.99}, "sites": [["Sr", "4e", 0.1476, 0.0818, 0.3795], ["H", "4e", 0.1712, 0.6037, 0.8697], ["H", "4e", 0.2438, 0.5695, 0.7167], ["H", "4e", 0.3508, 0.7463, 0.3559], ["C", "4e", 0.0599, 0.2381, 0.633], ["C", "4e", 0.3192, 0.2212, 0.1531], ["C", "4e", 0.4905, 0.518, 0.5859], ["O", "4e", 0.01, 0.1671, 0.5785], ["O", "4e", 0.0754, 0.7182, 0.3232], ["O", "4e", 0.2565, 0.5554, 0.5166], ["O", "4e", 0.2846, 0.5635, 0.8575], ["O", "4e", 0.2925, 0.0073, 0.7209], ["O", "4e", 0.3733, 0.1508, 0.1956], ["O", "4e", 0.4661, 0.2291, 0.6219]], "relaxed_in": "r²SCAN+rVV10", "before_relaxation": {"source": "a measured one, of the deuterated compound, from the Crystallography Open Database", "space_group": "P2_1/c", "cell": {"a": 5.78, "b": 16.88, "c": 7.995, "beta": 128.17}, "sites": [["Sr", "4e", 0.1401, 0.0816, 0.3786], ["H", "4e", 0.1702, 0.6041, 0.8683], ["H", "4e", 0.2415, 0.57, 0.7196], ["H", "4e", 0.3554, 0.7456, 0.3527], ["C", "4e", 0.0535, 0.2384, 0.63], ["C", "4e", 0.3117, 0.221, 0.1495], ["C", "4e", 0.4937, 0.5177, 0.5849], ["O", "4e", 0.0073, 0.1682, 0.5734], ["O", "4e", 0.0783, 0.7187, 0.3251], ["O", "4e", 0.2527, 0.5549, 0.5139], ["O", "4e", 0.2898, 0.563, 0.8613], ["O", "4e", 0.292, 0.0072, 0.7241], ["O", "4e", 0.3663, 0.1507, 0.1978], ["O", "4e", 0.4574, 0.229, 0.6171]]}}, "values": {"formation_energy_eV_per_atom": -1.558, "energy_above_hull_meV_per_atom": 53, "cohesive_energy_eV_per_atom": 5.27, "band_gap_eV": 3.21, "gap_is_direct": false, "least_direct_gap_eV": 3.37, "density_g_per_cm3": 2.65, "volume_Å3_per_atom": 10.69, "magnetic_order": "none", "dimensions_of_bonding": 3, "is_polar": false, "nearest_neighbours_Å": {"H–O": 0.98, "C–O": 1.22, "Sr–O": 2.54}, "neighbours": {"Sr": "9 O at 2.54 to 2.97 Å", "H1, H2 and H3": "1 O at 0.98 to 1.03 Å, facing 1 O at 1.50 to 1.70 Å (O–H···O 161 to 175°)", "C1, C2 and C3": "2 O at 1.22 to 1.31 Å (126 to 127° apart) and 1 C at 1.55 Å", "O1, O2, O3 and O6": "1 C at 1.22 to 1.26 Å and 1 Sr at 2.54 to 2.73 Å", "O4": "2 H at 0.98 and 0.99 Å (109° apart) and 2 Sr at 2.58 and 2.60 Å (Sr–O–Sr 110°)", "O5": "1 C at 1.25 Å and 2 Sr at 2.59 and 2.61 Å", "O7": "1 H at 1.03 Å, 1 C at 1.31 Å and 1 Sr at 2.97 Å"}, "lowest_mixture_of_other_formulas": [{"formula": "SrCO3", "space_group": "Pnma", "share_of_atoms": 0.357, "formation_energy_eV_per_atom": -2.512, "structure_is_from": "the Materials Project"}, {"formula": "H2O", "space_group": "R-3", "share_of_atoms": 0.321, "formation_energy_eV_per_atom": -1.067, "structure_is_from": "the Materials Project"}, {"formula": "CO2", "space_group": "Pa-3", "share_of_atoms": 0.268, "formation_energy_eV_per_atom": -1.384, "structure_is_from": "the Materials Project"}, {"formula": "C", "share_of_atoms": 0.054}], "energy_above_that_mixture_meV_per_atom": 53}, "measured": ["Measured at an unlisted temperature: a = 5.780 Å, b = 16.880 Å, c = 7.995 Å and β = 128.17° (Vanhoyland et al., Journal of Solid State Chemistry, 2001; COD 1000002). That crystal had deuterium in place of hydrogen. The relaxed volume is 2.3% smaller. In the measured cell, the relaxed fractional coordinates put every atom within 0.06 Å of its measured place.", "Measured: volume 10.95 Å³/atom (diffraction)."], "notes_on_the_results": {"notes": ["Through its 9 O, Sr shares edges with 2 Sr. That count leaves out C.", "The formation energy is relative to fcc Sr (ferromagnetic in r²SCAN+rVV10, unlike the real metal; the moments lower that metal by about 8 meV per Sr atom), H₂ molecules, graphite and O₂ molecules.", "The relaxed crystal is itself among the listed phases, one from the Materials Project, and the Materials Project or the COD lists a sample in its space group.", "No moments survive from a start with parallel spins.", "The band gap is indirect, from the zone-boundary point k = (0, 0.5, 0.5) to Γ. The least direct gap lies at a point near k = (0.02, 0.07, 0.24). Here k is in the reciprocal axes of the conventional cell."]}, "run_times": {"relaxation_and_ground_state": ["The learned potential PET-MAD, first guess at the structure, which DFT may not use (56 atoms): 19 s on 4 vCPUs (AMD EPYC).", "r²SCAN+rVV10 single point, 2 runs (56 atoms): 17 s (16 k-points, spin-polarised) and 21 s (72 k-points) on 16 vCPUs (AMD EPYC).", "r²SCAN+rVV10 relaxation (56 atoms, 16 k-points, 8 steps): 23 s on 16 vCPUs (AMD EPYC).", "r²SCAN+rVV10 single point with band energies, 3 runs (56 atoms, 16 k-points): from 14 s (bands at 17 k-points) to 24 s (bands at 54 k-points) on 16 vCPUs (AMD EPYC), summing to 54 s.", "Together these used 32 vCPU-minutes."]}}